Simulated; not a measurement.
{"formula": "Ba4Ag3Ga", "space_group": "Pmm2", "property": "optical response and colour of a metal", "method": {"name": "r²SCAN", "program": "dft", "known_error": "In our tests on 21 metals, its reflectance near 633 nm missed the measured one by 4 percentage points in the median, but by 19 to 28 in copper, TiN and AuAl₂, and in an earlier test by 38 in VN."}, "notes": ["The spectrum is that of independent particles, without local fields or spin–orbit coupling. The free electrons' damping isn't calculated, but taken as 0.1 eV. The transitions between bands are smeared by 0.1 eV, and their lifetimes, which would smooth peaks and dips, are left out.", "A reflectance is a flat surface's at normal incidence, and the colour is that of its mirror reflection in daylight. They and ε are means over polarisations. The film is free-standing and has that mean ε, and the sunlight is AM1.5G. The sphere is far smaller than the wavelength, and a value for a range is a mean over photon energy. The dip is the lowest clear local minimum from 390 to 750 nm, and its place is only rough.", "r²SCAN puts the filled d bands of Ag too high, so any transitions from them begin too low, in a true metal by some tenths of an eV.", "The lowest plasmon is taken as the first energy at which ε₁ rises through zero with an ε₂ under 2, or under 5 if that zero is sharp. The strongest peak of energy loss can lie far higher. Over 8 eV ε₁ often grazes zero, so the plasmon can be many eV wide, and another zero could have counted. Its energy hasn't been tested against measurement."], "structure": {"cell": {"a": 4.735, "b": 4.963, "c": 12.321}, "sites": [["Ba", "1a", 0, 0, 0], ["Ba", "1b", 0, 0.5, 0.2775], ["Ba", "1c", 0.5, 0, 0.501], ["Ba", "1d", 0.5, 0.5, 0.7818], ["Ag", "1a", 0, 0, 0.7024], ["Ag", "1b", 0, 0.5, 0.5758], ["Ag", "1c", 0.5, 0, 0.1932], ["Ga", "1d", 0.5, 0.5, 0.0785]], "relaxed_in": "r²SCAN", "starting_structure": "a calculated one from the Alexandria database"}, "values": {"unscreened_plasma_energy_of_free_electrons_eV": 2.56, "least_unscreened_plasma_energy_over_polarisations_eV": 1.37, "polarisation_of_plasmon_and_onset": "along a", "lowest_plasmon_eV": 8.11, "interband_onset_eV": null, "reflectance_percent": {"450 nm": 37, "550 nm": 49, "633 nm": 57, "650 nm": 59}, "permittivity_at_633_nm": {"ε1": -5.5, "ε2": 8.6}, "dip_in_reflectance": {"wavelength_nm": 440, "reflectance_percent": 36}, "interband_ε2": {"0.5 eV": 56, "0.75 eV": 37, "1 eV": 26, "1.25 eV": 20, "1.5 eV": 16, "2 eV": 8.2, "3 eV": 6.3, "5 eV": 3.6}, "plasmonic_quality_−ε1/ε2_at_633_nm": 0.64, "colour_CIELAB": {"L*": 76, "a*": 2, "b*": 13, "C*": 13}, "sunlight_absorbed_by_an_opaque_piece_percent": 43, "daylight_through_a_10_nm_film_percent": 49, "width_of_hyperbolic_range_eV": 0.0, "absorption_of_a_small_sphere_in_water_um2_per_um3": {"400 to 700 nm": 35, "700 to 1350 nm": 7.9}, "mean_interband_ε2_from_800_to_2500_nm": 29}, "ground_state": {"method": "r²SCAN", "program": "dft", "energy_above_hull_meV_per_atom": 34, "magnetic_order": "none"}, "notes_on_the_results": {"notes": ["The free electrons' plasma energy is 2.56 eV (3.0 along a, 3.0 along b and 1.4 along c). The plasmon is given for light polarised along a, where the crystal conducts best. That polarisation's ε₁ first rises through zero at 2.76 eV, but with an ε₂ of 4.2 that is too damped to count as a plasmon. With such a loss a zero counts only if its width is under a fifth of its energy, and this one's width is 1.15 eV. The lowest zero that is sharp, or has little loss, is the plasmon at 8.11 eV. By axis, the lowest plasmons are: none under 8 eV (a zero at 2.76 eV is too damped) along a, 7.78 eV (a zero at 3.16 eV is too damped) along b and 7.70 eV (a zero at 4.71 eV is too damped) along c.", "For light polarised along a, the ε₂ of the transitions between bands is already over 1 at 0.3 eV, the lowest energy that is looked at, so no onset is given. A clear window, in which it stays under 1 just above the plasmon, is looked for only where the plasmon lies under 5 eV.", "Between 0.5 and 5 eV, a small sphere of it in water absorbs with its most prominent peak at 4.08 eV, where its cross-section for each volume is 85 μm² per μm³ and ε is −1.7 + 2.6i for the polarisation that absorbs most. The sphere's plasmon needs ε₁ near −3.5 and a small ε₂.", "From 0.3 eV, the lowest energy that is looked at, to 1.05 eV, ε₁ is negative for one polarisation and positive for another, and that is the widest of several such stretches. But to count as hyperbolic it has to be larger in size than ε₂ in both, and no such range is 0.05 eV wide. Within that stretch it comes nearest at 0.30 eV, where ε is −52 + 104i along a, −63 + 137i along b and 34 + 97i along c."]}, "run_times": {"this_property": ["r²SCAN single point with independent-particle optics (8 atoms, 210 k-points, 105-point k-mesh for the optics, 154 bands, k·p interpolation between the k-points): 95 s on 4 vCPUs (AMD EPYC)."]}}